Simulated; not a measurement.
{"formula": "SrMgAuSi2", "space_group": "I-4m2", "property": "relaxed structure and formation energy", "method": {"name": "r²SCAN", "program": "our DFT code", "known_error": "On alloys and other crystals with few anions or none in our tests, it missed measured formation enthalpies by 0.05 eV per atom and volumes by 1.5% on average. Its competing phases and elements may have used any of our builds. Put on one zero, their energies agreed within 0.13 meV per atom in nine of ten, but about one magnetic run in fifty ended in another state."}, "notes": ["A learned potential took the relaxation's first steps, and DFT finished it. No distortion of lower symmetry was looked for, except any that an order of spins or orbitals brings, so the crystal may be unstable against one.", "The values with spin–orbit coupling rest on a further run, with no atom moved. All the others leave it out. In our tests on six compounds, our DFT code and VASP differed by 0.01 eV per atom on average in the coupling's effect on the formation energy.", "The hull is built from a list of measured and predicted phases of these elements, in the same method. Most of those were relaxed by a learned potential and then loosely by DFT, which in a few left the potential's cell as it was.", "In our tests the cohesive energies of 22 transition metals missed by 0.4 eV per atom on average, and a compound carries its elements' errors in proportion.", "The states at the Fermi level are averaged over about 0.1 eV.", "The formation energy is relative to fcc Sr (ferromagnetic in r²SCAN, unlike the real metal; the moments lower that metal by about 8 meV per Sr atom), hcp Mg, fcc Au and diamond Si.", "Our list of phases has no other structure of this formula, so none was compared."], "structure": {"cell": {"a": 4.339, "c": 10.873}, "sites": [["Sr", "2a", 0, 0, 0], ["Mg", "2c", 0, 0.5, 0.25], ["Au", "2d", 0, 0.5, 0.75], ["Si", "4e", 0, 0, 0.3913]], "relaxed_in": "r²SCAN", "before_relaxation": {"source": "a calculated one from the Open Quantum Materials Database", "space_group": "I-4m2", "cell": {"a": 4.361, "c": 10.926}, "sites": [["Sr", "2a", 0, 0, 0], ["Mg", "2c", 0, 0.5, 0.25], ["Au", "2d", 0, 0.5, 0.75], ["Si", "4e", 0, 0, 0.3911]]}}, "values": {"formation_energy_eV_per_atom": -0.524, "energy_above_hull_meV_per_atom": 47, "cohesive_energy_eV_per_atom": 3.78, "band_gap_eV": 0.0, "states_at_fermi_level_per_eV_per_atom": 0.22, "unenhanced_sommerfeld_coefficient_mJ_per_K2_per_mol_of_atoms": 0.52, "density_g_per_cm3": 5.92, "volume_Å3_per_atom": 20.47, "magnetic_order": "none", "formation_energy_with_spin_orbit_eV_per_atom": -0.535, "band_gap_with_spin_orbit_eV": 0.0, "states_at_fermi_level_with_spin_orbit_per_eV_per_atom": 0.23, "dimensions_of_bonding": 3, "is_polar": false, "nearest_neighbours_Å": {"Si–Si": 2.36, "Au–Si": 2.66, "Mg–Si": 2.66, "Sr–Si": 3.29}, "neighbours": {"Sr": "8 Si at 3.29 Å, 4 Mg at 3.48 Å and 4 Au at 3.48 Å", "Mg": "4 Si at 2.66 Å, 4 Au at 3.07 Å and 4 Sr at 3.48 Å", "Au": "4 Si at 2.66 Å, 4 Mg at 3.07 Å and 4 Sr at 3.48 Å", "Si": "1 Si at 2.36 Å, 2 Mg at 2.66 Å, 2 Au at 2.66 Å and 4 Sr at 3.29 Å"}, "lowest_mixture_of_other_formulas": [{"formula": "Sr2AuSi3", "space_group": "Fmmm", "share_of_atoms": 0.6, "formation_energy_eV_per_atom": -0.692, "structure_is_from": "OQMD"}, {"formula": "Mg5Au3", "space_group": "I4/mcm", "share_of_atoms": 0.267, "formation_energy_eV_per_atom": -0.542, "structure_is_from": "Alexandria"}, {"formula": "Si", "share_of_atoms": 0.083}, {"formula": "Mg2Si", "space_group": "Fm-3m", "share_of_atoms": 0.05, "formation_energy_eV_per_atom": -0.204, "structure_is_from": "the Materials Project"}], "energy_above_that_mixture_meV_per_atom": 47}, "notes_on_the_results": {"notes": ["No moments survive from a start with parallel spins."]}, "run_times": {"relaxation_and_ground_state": ["The learned potential PET-MAD, first guess at the structure, which DFT may not use (5 atoms): 17 s on 4 vCPUs (AMD EPYC).", "Our DFT code, r²SCAN single point, 4 runs (5 atoms): from 7 s (128 k-points, spin-polarised) to 14 s (864 k-points) on 4 vCPUs (Intel Xeon), summing to 42 s.", "Our DFT code, r²SCAN relaxation (5 atoms, 400 k-points, 5 steps): 18 s on 4 vCPUs (Intel Xeon).", "Our DFT code, r²SCAN single point with band energies (5 atoms, 512 k-points, bands at 184 k-points): 33 s on 4 vCPUs (Intel Xeon).", "Our DFT code, r²SCAN single point with density of states (5 atoms, 243 k-points, 1,944-point k-mesh for the density of states): 11 s on 4 vCPUs (Intel Xeon).", "Our DFT code, r²SCAN+SOC single point with density of states (5 atoms, 243 k-points, 1,944-point k-mesh for the density of states): 9 s on 16 vCPUs (AMD EPYC).", "Together these used 10 vCPU-minutes."]}}